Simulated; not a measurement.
{"formula": "Rb2ZnTe2", "space_group": "Ibam", "property": "relaxed structure and formation energy", "method": {"name": "r²SCAN+rVV10", "program": "dft"}, "notes": ["A learned potential took the relaxation's first steps, and DFT finished it. No distortion of lower symmetry was looked for, except any that an order of spins or orbitals brings, so the crystal may be unstable against one.", "The values with spin–orbit coupling rest on a further run, with no atom moved. All the others leave it out.", "The hull is built from a list of measured and predicted phases of these elements, in the same method. Most of those were relaxed by a learned potential and then loosely by DFT, which in a few left the potential's cell as it was.", "The formation energy is relative to bcc Rb, hcp Zn and trigonal Te.", "Our list of phases has no other structure of this formula, so none was compared.", "The gap in r²SCAN+rVV10 is typically 20 to 30% too narrow, by our tests.", "With spin–orbit coupling a gap in r²SCAN+rVV10 is usually too narrow, so it needn't be nearer the real one than the gap without."], "values": {"formation_energy_eV_per_atom": -1.038, "energy_above_hull_meV_per_atom": 0, "cohesive_energy_eV_per_atom": 2.71, "band_gap_eV": 2.53, "gap_is_direct": false, "least_direct_gap_eV": 2.59, "density_g_per_cm3": 4.3, "volume_Å3_per_atom": 37.95, "magnetic_order": "none", "formation_energy_with_spin_orbit_eV_per_atom": -1.032, "band_gap_with_spin_orbit_eV": 2.32, "least_direct_gap_with_spin_orbit_eV": 2.4, "dimensions_of_bonding": 3, "is_polar": false, "nearest_neighbours_Å": {"Zn–Te": 2.7, "Rb–Zn": 3.61}, "neighbours": {"Rb": "2 Zn at 3.61 Å, 6 Te at 3.68 to 3.83 Å and 2 Rb at 4.42 Å [RbTe₆ octahedron, angles 66 to 104°]", "Zn": "4 Te at 2.70 Å, 2 Zn at 3.50 Å and 4 Rb at 3.61 Å [ZnTe₄ tetrahedron, angles 99 to 118°]", "Te": "2 Zn at 2.70 Å (81° apart) and 6 Rb at 3.68 to 3.83 Å"}, "lowest_mixture_of_other_formulas": [{"formula": "Rb6ZnTe4", "space_group": "P6_3mc", "share_of_atoms": 0.55, "formation_energy_eV_per_atom": -1.132, "structure_is_by_analogy": true}, {"formula": "Rb2Zn3Te4", "space_group": "Ibam", "share_of_atoms": 0.45, "formation_energy_eV_per_atom": -0.817, "structure_is_by_analogy": true}], "energy_above_that_mixture_meV_per_atom": -48}, "structure": {"cell": {"a": 7.474, "b": 14.497, "c": 7.005}, "sites": [["Rb", "8j", 0.1803, 0.3576, 0], ["Zn", "4a", 0, 0, 0.25], ["Te", "8j", 0.1871, 0.1034, 0]], "relaxed_in": "r²SCAN+rVV10", "before_relaxation": {"source": "a calculated one, made by putting other elements into a structure from the Materials Project or the Crystallography Open Database and relaxing it with the learned potential PET-OMat", "space_group": "Ibam", "cell": {"a": 7.633, "b": 14.775, "c": 7.166}, "sites": [["Rb", "8j", 0.1815, 0.3582, 0], ["Zn", "4a", 0, 0, 0.25], ["Te", "8j", 0.1851, 0.1025, 0]]}}, "notes_on_the_results": {"notes": ["Through its 4 Te, Zn shares edges with 2 Zn. That count leaves out Rb.", "The relaxed crystal is itself among the listed phases, one built by analogy with a form of K₂ZnTe₂.", "No moments survive from a start with parallel spins.", "The band gap is indirect, from a point near k = (0, 0, 0.17) to a point near k = (0, 1, 0.25). The least direct gap lies at a point near k = (0, 1, 0.25). Here k is in the reciprocal axes of the conventional cell."], "on_the_method": {"known_error": "On compounds with a large volume per atom in our tests, it missed measured formation enthalpies by 0.06 eV per atom and volumes by 1.7% on average. Its competing phases and elements may have used any of our builds. Put on one zero, their energies agreed within 0.13 meV per atom in nine of ten, but about one magnetic run in fifty ended in another state."}}, "run_times": {"relaxation_and_ground_state": ["r²SCAN+rVV10 single point, 2 runs (10 atoms): 12 s (16 k-points) and 30 s (32 k-points, spin-polarised) on 4 vCPUs (Intel Xeon).", "r²SCAN+rVV10 relaxation (10 atoms, 32 k-points, 5 steps): 43 s on 4 vCPUs (Intel Xeon).", "r²SCAN+rVV10 relaxation (10 atoms, 120 k-points, 2 steps): 11 s on 16 vCPUs (Intel Xeon).", "r²SCAN+rVV10 single point with band energies, 2 runs (10 atoms, 32 k-points): 23 s (bands at 19 k-points) and 28 s (bands at 32 k-points) on 4 vCPUs (Intel Xeon).", "r²SCAN+rVV10+SOC single point with band energies, 2 runs (10 atoms, 16 k-points): 13 s (bands at 10 k-points) and 20 s (with a search for the band edges over many further k-points) on 16 vCPUs (Intel Xeon).", "Together these used 21 vCPU-minutes."]}}